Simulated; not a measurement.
{"material": "amorphous In₃₈Sn₃₆Zn₂₆ oxide", "family": "amorphous oxide semiconductors", "design": {"base": "Zn", "second": "In", "second_percent": 38, "third": "Sn", "third_percent": 36, "fourth": null, "fourth_percent": 0}, "nominal_atomic_percent": {"In": 14.9, "O": 60.78, "Sn": 14.12, "Zn": 10.2}, "method": "The learned potential PET-MAD-S 1.6 cooled 6 melts of about 99 atoms (starting temperature 3400 to 3900 K) at 75 to 86 K/ps, with its pressure corrected to DFT's, to 45% of their starting temperature, and then to 300 K in a few ps. r²SCAN+rVV10 then relaxed each glass's atoms and volume at 0 K. Springs kept the hot anions from pairing. So fast a quench leaves more disorder than a real glass has, and the composition may really crystallise or unmix. VASP then calculated the cells in r²SCAN+rVV10 at one k-point, without spin. A cell counts as relaxed if no force is over 0.15 eV/Å. A learned potential proposes how the ions follow a strain or a field, and directions in which it slides are pinned. That can leave one cell's modulus a fifth too high. The moduli are Voigt's averages, an upper bound. Neighbours are counted within 1.32 times the cation's usual distance to its three nearest anions, and their means are over the cations. The mean bond length averages each kind of bond's median. The formation energy is from the elements' crystals and molecules, whose runs had their own cutoff and k-meshes, with no correction. The electrons' responses are plain r²SCAN's. ε∞ is from our DFT code, by perturbation theory on a 3×3×3 mesh, with the cells as VASP had relaxed them. The ions' part of κ is VASP's, with Born charges from a finite field at one k-point. The spectrum is VASP's, of independent electrons on a 3×3×3 mesh, with the empty bands raised by HSE06's shift. Tauc's line is fitted where α is 30,000 to 200,000 per cm, and no gap is given where it ends well below the cells' lowest transitions. The index is at 633 nm, from our DFT code's ε∞, with that spectrum's dispersion.", "check_against_measurements": {"summary": "Against measurements on dense films and bulk glasses of oxides and oxynitrides, this method's mean error, and its root-mean-square error in a change, were: density 1% low and 5% (45 cases); Young's modulus 18% low and 21% (29 cases); index 1% high and 3% (34 cases); dielectric constant κ 3% low and 37% (76 cases); Tauc gap 13% low and 23% (31 cases, and 1 with no value). Over amorphous materials of all sorts, they were 1% high and 2% for 50 bond lengths, and 1% high and 13% for 53 coordination numbers. No formation energy or thermal conductivity was compared. Those cases had ε∞ from VASP's finite field at one k-point, so the index and κ with our DFT code's ε∞ haven't been compared with measurements.", "properties": {"density": {"bar": "met", "least_change_taken_as_resolved": "12%"}, "Young's modulus": {"bar": "missed, with an error in a change of 21% (23% among films), against a bar of 11% and 64% for predicting no change", "least_change_taken_as_resolved": "26%"}, "refractive index": {"bar": "missed, with an error in a change of 4.1% among films, against a bar of 3.5% and 19% for predicting no change", "least_change_taken_as_resolved": "7%"}, "dielectric constant κ": {"bar": "missed, with an error in a change of 37% (45% among films), against a bar of 15% and 90% for predicting no change", "least_change_taken_as_resolved": "57%"}, "mean bond length": {"bar": "missed, with an error in a change of 2.7% among films, against a bar of 2% and 22% for predicting no change", "least_change_taken_as_resolved": "4%"}, "mean coordination number": {"bar": "missed, with an error in a change of 13% (15% among films), against a bar of 10% and 69% for predicting no change", "least_change_taken_as_resolved": "17%"}}}, "density_g_per_cm3": {"mean": 6.508, "standard_error": 0.059, "cells": 6}, "youngs_modulus_gpa": {"mean": 111.138, "standard_error": 4.812, "cells": 6}, "refractive_index": {"mean": 2.173, "standard_error": 0.018, "cells": 4}, "static_dielectric_constant": {"mean": 16.835, "standard_error": 1.338, "cells": 4}, "mean_coordination": {"mean": 5.409, "standard_error": 0.045, "cells": 6}, "mean_bond_length_angstrom": {"mean": 2.09, "standard_error": 0.004, "cells": 6}, "formation_energy_ev_per_atom": {"mean": -1.729, "standard_error": 0.007, "cells": 6}, "reuss_lower_bound_on_youngs_modulus_gpa": 103.646, "neighbours": {"In": {"O": {"number": 5.693, "median_distance_angstrom": 2.158}}, "O": {"In": {"number": 1.392, "median_distance_angstrom": 2.158}, "Sn": {"number": 1.347, "median_distance_angstrom": 2.065}, "Zn": {"number": 0.747, "median_distance_angstrom": 2.007}}, "Sn": {"O": {"number": 5.774, "median_distance_angstrom": 2.065}}, "Zn": {"O": {"number": 4.483, "median_distance_angstrom": 2.007}}}, "notes_on_the_results": {"remarks": ["HSE06's highest filled and lowest empty levels at Γ, which may be a defect's, lie 2.01, 1.99, 2.11, 2.15 eV apart in the cells. It puts the six levels on each side of the gap 1.15 eV further apart, on average, than r²SCAN does.", "No Tauc gap is given, since the fitted line ends below the cells' lowest transitions.", "The cells' own indices are 2.220, 2.175, 2.160, 2.135, and those cells' mean density is 6.554 g/cm³."]}, "run_times": ["r²SCAN response to a field in our DFT code, 4 runs (97 to 102 atoms): 27 to 31 s each on one H100."]}